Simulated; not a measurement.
{"formula": "CsHgPo", "space_group": "Immm", "property": "electric field gradients and quadrupole couplings", "method": {"name": "r²SCAN+rVV10", "program": "dft", "known_error": "These runs use's own PAW data, which differ from the ground state's."}, "notes": ["The gradients are for atoms at rest. Vzz is the tensor's principal value of largest size. A coupling is the size of eQVzz/h, for the isotope's tabulated quadrupole moment Q (Stone, IAEA, INDC(NDS)-0833, 2021).", "Spin–orbit coupling is left out, which can move the gradients at and beside Hg and Po. In our tests it moved some heavy elements' by next to nothing, and Bi's in Bi₂Se₃ by over half.", "We haven't compared a gradient at Hg and Po with measurement, so the known error doesn't cover it.", "The remaining notes are on the crystal's structure and ground state.", "Nearly all the compounds of Po from which the hull is built are copies of like elements' compounds, so a missing competing phase is likelier than usual.", "The ground state's two gaps alone don't show whether spin–orbit coupling has inverted the bands."], "caution": "Some of these results are doubtful; see the notes after them.", "structure": {"cell": {"a": 4.845, "b": 9.908, "c": 10.479}, "sites": [["Cs", "4g", 0, 0.2285, 0], ["Hg", "4i", 0, 0, 0.3683], ["Po", "4j", 0.5, 0, 0.2079]], "relaxed_in": "r²SCAN+rVV10", "starting_structure": "a guess, made by putting other elements into another crystal's structure, with its cell estimated from like compounds, by learned potentials and a fit to DFT's volumes"}, "values": {"sites": {"Cs": {"Vzz_1e21_V_per_m2": -2.88, "asymmetry": 0.89, "isotope": "133Cs", "quadrupole_coupling_size_MHz": 0.239, "highest_NQR_line_MHz": 0.047}, "Hg": {"Vzz_1e21_V_per_m2": 52.9, "asymmetry": 0.19, "Vzz_axis": "along b", "isotope": "201Hg", "quadrupole_coupling_size_MHz": 495, "highest_NQR_line_MHz": 249}, "Po": {"Vzz_1e21_V_per_m2": -63.2, "asymmetry": 0.91}}}, "ground_state": {"method": "r²SCAN+rVV10", "program": "dft", "energy_above_hull_meV_per_atom": 0, "magnetic_order": "none"}, "notes_on_the_results": {"notes": ["At Cs and Po, a coarser mesh of k-points may change the gradient by up to a quarter, or by 0.04 × 10²¹ V/m² where it is small.", "Where the asymmetry is near 1, Vzz's sign and axis say little.", "The remaining notes are on the crystal's structure and ground state.", "The ground state's bands, in r²SCAN+rVV10, touch or overlap only slightly, and that functional can close a real gap."]}, "run_times": {"this_property": ["r²SCAN+rVV10 single point with electric field gradients (6 atoms, 1,600 k-points): 2.2 min on 4 vCPUs (Intel Xeon).", "r²SCAN+rVV10 single point with electric field gradients on a coarser k-mesh as a check (6 atoms, 800 k-points): 29 s on 4 vCPUs (Intel Xeon).", "Together these used 11 vCPU-minutes."]}}